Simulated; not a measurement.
{"material": "amorphous SiO₂/largely crystalline HfO₂ with an oxide layer of 50% Ca and 50% Nb, at 3.6×10¹⁴ cations/cm²", "family": "thinner and thicker dipole layers between amorphous silica and largely crystalline hafnia", "design": {"dopant": "Ca", "codopant": "Nb", "share": 50, "cations": 4}, "added_cations_1e14_per_cm2": {"Ca": 1.81, "Nb": 1.81}, "method": "Learned potentials made this structure. NEP89 quenched the two films, and PET-MAD relaxed them, and then, with every mass set to 25 u, melted the middle of the stack at 5000 K, held it at 3200 K for 4.5 ps, cooled it to 1400 K in 9 ps and then to 100 K, and relaxed it. r²SCAN at 500 eV (PAW, Γ point, dipole correction) then relaxed it for up to 12 steps, towards 0.12 eV/Å. Atoms tagged 0 stayed where the potentials put them, and those tagged 2 moved as one body. The undoped stacks' and crystalline oxides' values were calculated beforehand in the DFT code, with the same PAW files. A threshold shift is the vacuum step of a blank, which is the same stack with a layer of HfO₂, less this stack's. The blank's layer has as many cations as this one. What HSE06 adds to the blank is taken from a blank with eight. No cell was tested for whether bonds still join the silica to the hafnia.", "check_against_measurements": "At this dose the method failed its check. With La, Al and Y, mean shifts from the blank were 0.165 V off, where predicting no shift gives 0.166, though the three came out in the measured order. From the stack with no layer, which wasn't the check's zero, they were 0.05 V off. The measured values were interpolated or scaled from other doses, and the other elements and quantities are unchecked at this one. No measured shift was compared for Ca. No measured shift was compared for Nb.", "limits": "There is no silicon channel, gate metal or fixed charge, and the layer was put at the interface by hand. The potentials have no explicit long-range electrostatics. PET-MAD's energies favour large dipoles more than r²SCAN's do, so it probably exaggerates differences between layers. The slab's free faces can set its gap. The melt's height is fixed by an assumed volume for each oxide, which the added thickness mostly repeats.", "note": "This is one small glass. Its step scatters from glass to glass by 0.6 to 1.2 V, depending on the layer, so only the mean of many is a prediction. A state's shares are as the DFT code divides it among the atoms, and another division would give other shares.", "zero_of_the_shifts": "The blank only adds HfO₂ to HfO₂, which should shift nothing, yet its vacuum step lies 0.21 ± 0.05 V from that of the stack with no layer, for an unknown cause. So the zero of these shifts is unsure by about that much, and those from the blank were mostly more negative than the measured ones.", "threshold_shift_of_all_cells_V": {"mean": -0.224, "standard_error": 0.067, "cells": 128, "mean_from_the_stack_with_no_layer": -0.011}, "r2SCAN": {"vacuum_step_hafnia_less_silica_eV": -2.057, "slab_gap_eV": 1.966, "highest_filled_state_shares": {"Si": 0.07, "O": 0.93, "Hf": 0.0, "Ca": 0.0, "Nb": 0.0}, "lowest_empty_state_shares": {"Si": 0.01, "O": 0.34, "Hf": 0.06, "Ca": 0.0, "Nb": 0.58}, "threshold_shift_V": 0.616, "largest_force_left_eV_per_angstrom": 0.054, "dopants": {"Ca": {"effective_coordination_number": 5.44, "oxygen_bond_angstrom": 2.405, "share_of_its_oxygens_on_Si": 0.67, "share_of_its_oxygens_on_Hf": 0.58}, "Nb": {"effective_coordination_number": 4.11, "oxygen_bond_angstrom": 1.885, "share_of_its_oxygens_on_Si": 0.11, "share_of_its_oxygens_on_Hf": 0.89}}, "Si_O_Si_bridges": 42, "oxygens_on_one_Si": 12, "O_O_bonds": 0}, "structure_from_the_learned_potentials": {"cell_angstrom": [10.5, 10.5, 28.0], "elements": "Si Si Si O O Si O Si O O O O O Si O Si O Si O O O Si O O Si O O O O O Si Si Si O Si Si O Si O O O O Si O Si O O O O O Si Si O O O Si Si O O O Si O O Si O O O O O O O O O O Hf O Hf Hf Hf O O Hf O O O O O O Hf Hf O Hf Hf O O Hf Hf O O Hf Hf Hf O O O Hf O Hf O Hf Hf O O O O O Hf O O Hf O O O O O O O O O O Hf O O O O O Hf O O Hf O O O Hf O Ca O Nb O O O Ca O O Nb", "tags": "01111111100001010101110111110010001100111110011111000000000100001001011121112222112112211221212212122121211122121112112211112121121122212122222111111111111", "positions_angstrom": [[6.223, 4.49, 6.522], [6.295, 4.076, 9.608], [9.174, 2.133, 11.006], [4.898, 4.99, 12.619], [4.902, 2.28, 12.894], [1.16, 5.637, 10.664], [1.081, 4.892, 9.249], [8.562, 5.829, 11.062], [8.465, 7.253, 10.262], [4.187, 0.811, 5.871], [7.568, 8.087, 5.973], [6.368, 3.982, 8.05], [7.666, 4.291, 5.774], [5.555, 8.238, 11.904], [9.73, 7.758, 7.454], [3.573, 10.34, 11.455], [4.166, 2.169, 8.065], [4.99, 3.687, 13.558], [9.373, 4.705, 7.708], [6.46, 3.804, 14.386], [0.442, 0.28, 13.909], [0.827, 0.32, 12.33], [4.89, 8.663, 6.326], [4.715, 7.813, 18.134], [5.875, 8.704, 17.518], [6.591, 8.906, 10.792], [8.034, 5.689, 12.578], [8.235, 0.993, 10.305], [3.679, 10.112, 8.165], [10.27, 10.38, 7.182], [7.37, 1.433, 8.85], [9.988, 9.17, 8.195], [6.169, 7.696, 6.782], [6.127, 0.39, 8.347], [7.514, 8.373, 9.52], [4.184, 5.528, 11.287], [9.416, 6.224, 5.424], [9.2, 7.764, 5.919], [9.682, 3.243, 9.987], [2.578, 5.202, 11.377], [0.015, 1.527, 11.673], [0.498, 9.48, 11.48], [1.402, 8.748, 10.328], [8.571, 9.499, 8.872], [10.389, 3.931, 8.721], [2.915, 9.201, 10.56], [8.273, 2.004, 7.764], [6.4, 2.472, 9.917], [1.323, 7.2, 10.533], [8.239, 2.733, 12.199], [9.216, 4.729, 6.078], [3.746, 9.859, 6.545], [6.428, 7.874, 8.405], [5.076, 3.48, 5.916], [2.205, 9.547, 6.004], [0.645, 10.102, 5.848], [0.906, 2.618, 6.179], [0.977, 9.071, 8.816], [0.717, 1.18, 5.376], [4.885, 4.745, 10.062], [3.995, 2.358, 6.445], [5.842, 6.102, 6.484], [2.51, 2.918, 6.053], [4.596, 0.791, 8.828], [4.372, 0.831, 10.441], [0.59, 2.769, 7.799], [10.373, 3.712, 5.502], [1.97, 0.789, 16.764], [10.183, 8.895, 5.153], [6.256, 7.682, 13.219], [2.431, 0.591, 12.29], [4.741, 9.626, 12.34], [9.762, 4.619, 21.025], [8.646, 8.177, 15.13], [10.239, 6.846, 15.477], [1.125, 5.852, 19.228], [1.013, 0.484, 21.318], [6.262, 8.392, 22.414], [2.758, 3.146, 22.417], [6.262, 9.866, 21.025], [4.396, 1.038, 19.164], [8.312, 4.082, 13.768], [6.262, 1.894, 20.832], [6.445, 1.983, 16.584], [6.094, 8.55, 15.914], [4.51, 1.849, 22.79], [1.012, 1.854, 22.79], [2.014, 8.634, 18.379], [2.171, 4.856, 15.392], [9.762, 3.148, 22.417], [2.763, 9.869, 21.031], [9.043, 7.756, 18.924], [6.259, 3.145, 22.416], [0.731, 8.653, 15.907], [1.012, 7.102, 22.79], [9.765, 8.397, 22.419], [6.229, 1.661, 18.598], [2.762, 1.896, 20.831], [8.006, 0.853, 19.199], [4.512, 0.482, 21.316], [4.51, 5.731, 21.31], [5.451, 3.677, 16.45], [6.265, 7.143, 20.828], [4.394, 5.621, 19.262], [8.008, 1.85, 22.788], [9.78, 1.704, 18.7], [3.72, 3.08, 17.304], [10.235, 4.754, 18.177], [8.013, 7.099, 22.784], [1.011, 5.736, 21.314], [6.224, 5.901, 18.51], [1.008, 4.296, 22.843], [8.876, 3.33, 18.164], [0.945, 3.106, 18.531], [9.643, 9.437, 18.076], [4.51, 4.29, 22.838], [2.882, 6.817, 18.599], [6.154, 5.733, 16.488], [9.768, 1.898, 20.833], [2.763, 8.395, 22.417], [9.544, 2.711, 14.615], [4.072, 4.116, 14.841], [9.913, 0.994, 16.71], [1.208, 6.165, 14.3], [8.01, 4.292, 22.839], [0.356, 4.823, 16.317], [9.764, 9.869, 21.03], [8.187, 5.797, 19.211], [9.868, 6.784, 17.489], [6.261, 4.616, 21.025], [2.655, 1.916, 18.486], [7.208, 7.885, 18.141], [4.513, 7.097, 22.783], [2.761, 7.146, 20.83], [9.773, 7.148, 20.831], [6.126, 3.836, 18.359], [8.011, 5.731, 21.312], [1.028, 0.584, 19.155], [2.759, 4.618, 21.028], [8.012, 0.481, 21.317], [4.514, 9.539, 22.842], [8.01, 9.541, 22.842], [1.014, 9.544, 22.847], [7.035, 7.066, 14.931], [2.811, 6.009, 16.824], [7.965, 10.217, 16.284], [10.161, 5.452, 11.312], [0.453, 1.676, 15.201], [4.583, 7.116, 11.236], [8.585, 5.614, 15.08], [1.752, 2.88, 14.907], [6.36, 1.142, 11.81], [7.561, 4.878, 10.21], [6.167, 10.23, 17.793], [0.964, 9.722, 17.381]]}, "structure_after_r2SCAN": {"cell_angstrom": [10.5, 10.5, 28.0], "elements": "Si Si Si O O Si O Si O O O O O Si O Si O Si O O O Si O O Si O O O O O Si Si Si O Si Si O Si O O O O Si O Si O O O O O Si Si O O O Si Si O O O Si O O Si O O O O O O O O O O Hf O Hf Hf Hf O O Hf O O O O O O Hf Hf O Hf Hf O O Hf Hf O O Hf Hf Hf O O O Hf O Hf O Hf Hf O O O O O Hf O O Hf O O O O O O O O O O Hf O O O O O Hf O O Hf O O O Hf O Ca O Nb O O O Ca O O Nb", "tags": "01111111100001010101110111110010001100111110011111000000000100001001011121112222112112211221212212122121211122121112112211112121121122212122222111111111111", "positions_angstrom": [[6.223, 4.49, 6.522], [6.286, 4.079, 9.615], [9.174, 2.163, 11.034], [4.814, 5.043, 12.733], [4.928, 2.339, 12.97], [1.126, 5.671, 10.687], [1.054, 4.914, 9.275], [8.539, 5.819, 11.102], [8.441, 7.24, 10.29], [4.187, 0.811, 5.871], [7.568, 8.087, 5.973], [6.368, 3.982, 8.05], [7.666, 4.291, 5.774], [5.591, 8.27, 11.95], [9.73, 7.758, 7.454], [3.568, 10.34, 11.465], [4.166, 2.169, 8.065], [4.961, 3.738, 13.662], [9.373, 4.705, 7.708], [6.426, 3.874, 14.496], [0.44, 0.337, 13.949], [0.837, 0.384, 12.366], [4.89, 8.663, 6.326], [4.662, 7.809, 18.302], [5.829, 8.686, 17.685], [6.604, 8.92, 10.808], [8.006, 5.665, 12.621], [8.23, 1.012, 10.35], [3.679, 10.112, 8.165], [10.27, 10.38, 7.182], [7.372, 1.432, 8.871], [9.988, 9.17, 8.195], [6.169, 7.696, 6.782], [6.127, 0.39, 8.347], [7.513, 8.37, 9.529], [4.186, 5.559, 11.343], [9.416, 6.224, 5.424], [9.2, 7.764, 5.919], [9.673, 3.254, 9.99], [2.569, 5.293, 11.378], [0.034, 1.598, 11.71], [0.484, 9.558, 11.499], [1.364, 8.782, 10.352], [8.571, 9.499, 8.872], [10.389, 3.931, 8.721], [2.893, 9.186, 10.601], [8.285, 1.994, 7.796], [6.386, 2.475, 9.923], [1.191, 7.244, 10.584], [8.255, 2.764, 12.251], [9.216, 4.729, 6.078], [3.746, 9.859, 6.545], [6.428, 7.874, 8.405], [5.076, 3.48, 5.916], [2.205, 9.547, 6.004], [0.645, 10.102, 5.848], [0.906, 2.618, 6.179], [0.977, 9.071, 8.816], [0.717, 1.18, 5.376], [4.895, 4.738, 10.144], [3.995, 2.358, 6.445], [5.842, 6.102, 6.484], [2.51, 2.918, 6.053], [4.596, 0.791, 8.828], [4.36, 0.829, 10.442], [0.59, 2.769, 7.799], [10.373, 3.712, 5.502], [1.927, 0.797, 16.928], [10.183, 8.895, 5.153], [6.293, 7.768, 13.296], [2.446, 0.621, 12.308], [4.748, 9.652, 12.356], [9.71, 4.606, 21.214], [8.591, 8.172, 15.28], [10.19, 6.84, 15.637], [1.058, 5.867, 19.411], [0.96, 0.471, 21.507], [6.209, 8.38, 22.604], [2.705, 3.133, 22.606], [6.209, 9.854, 21.215], [4.344, 1.056, 19.332], [8.279, 4.08, 13.845], [6.209, 1.881, 21.021], [6.376, 1.983, 16.734], [6.066, 8.496, 16.082], [4.457, 1.837, 22.979], [0.959, 1.842, 22.979], [1.982, 8.635, 18.529], [2.146, 4.856, 15.583], [9.709, 3.135, 22.606], [2.71, 9.856, 21.22], [8.997, 7.736, 19.099], [6.206, 3.132, 22.606], [0.645, 8.682, 16.071], [0.959, 7.09, 22.98], [9.712, 8.384, 22.608], [6.179, 1.656, 18.761], [2.71, 1.884, 21.021], [7.955, 0.854, 19.375], [4.459, 0.47, 21.506], [4.457, 5.718, 21.499], [5.397, 3.667, 16.585], [6.212, 7.13, 21.017], [4.353, 5.626, 19.452], [7.955, 1.837, 22.977], [9.732, 1.705, 18.882], [3.626, 3.108, 17.438], [10.19, 4.746, 18.353], [7.96, 7.087, 22.973], [0.958, 5.723, 21.503], [6.179, 5.868, 18.677], [0.955, 4.284, 23.033], [8.826, 3.32, 18.326], [0.896, 3.108, 18.753], [9.604, 9.415, 18.267], [4.458, 4.278, 23.027], [2.837, 6.817, 18.791], [6.143, 5.71, 16.653], [9.715, 1.886, 21.022], [2.71, 8.382, 22.606], [9.474, 2.69, 14.757], [4.028, 4.103, 14.958], [9.891, 0.98, 16.876], [1.2, 6.173, 14.498], [7.957, 4.279, 23.028], [0.33, 4.809, 16.501], [9.712, 9.856, 21.219], [8.139, 5.783, 19.395], [9.789, 6.765, 17.642], [6.208, 4.604, 21.214], [2.605, 1.922, 18.641], [7.16, 7.888, 18.336], [4.46, 7.085, 22.973], [2.708, 7.133, 21.019], [9.72, 7.136, 21.02], [6.042, 3.815, 18.516], [7.958, 5.718, 21.502], [0.981, 0.576, 19.33], [2.706, 4.606, 21.218], [7.959, 0.468, 21.506], [4.461, 9.527, 23.031], [7.958, 9.528, 23.032], [0.961, 9.532, 23.036], [6.993, 7.066, 15.029], [2.785, 6.0, 17.021], [7.95, 10.167, 16.478], [10.139, 5.436, 11.357], [0.402, 1.664, 15.321], [4.636, 7.132, 11.291], [8.569, 5.624, 15.146], [1.677, 2.883, 15.06], [6.342, 1.197, 11.825], [7.547, 4.869, 10.24], [6.112, 10.221, 17.939], [0.92, 9.736, 17.546]]}, "run_times": ["melt and quench of 2 cells with the learned potential PET-MAD, 64 runs (155 atoms): 2,238 to 5,243 s each on 4 vCPUs (AMD EPYC, Intel Xeon).", "r²SCAN relaxation, 128 runs (155 atoms): 98 to 640 s each on 16 vCPUs (AMD EPYC, Intel Xeon).", "HSE06 single point, 4 runs (155 atoms): 400 to 647 s each on 16 vCPUs (AMD EPYC)."]}